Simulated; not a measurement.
{"formula": "Ca5Ga4", "space_group": "C2/m", "property": "optical response and colour of a metal", "method": {"name": "r²SCAN", "program": "dft", "known_error": "In our tests on 21 metals, its reflectance near 633 nm missed the measured one by 4 percentage points in the median, but by 19 to 28 in copper, TiN and AuAl₂, and in an earlier test by 38 in VN."}, "notes": ["The spectrum is that of independent particles, without local fields or spin–orbit coupling. The free electrons' damping isn't calculated, but taken as 0.1 eV. The transitions between bands are smeared by 0.1 eV, and their lifetimes, which would smooth peaks and dips, are left out.", "A reflectance is a flat surface's at normal incidence, and the colour is that of its mirror reflection in daylight. They and ε are means over polarisations. The film is free-standing and has that mean ε, and the sunlight is AM1.5G. The sphere is far smaller than the wavelength, and a value for a range is a mean over photon energy.", "The lowest plasmon is taken as the first energy at which ε₁ rises through zero with an ε₂ under 2, or under 5 if that zero is sharp. The strongest peak of energy loss can lie far higher. Over 8 eV ε₁ often grazes zero, so the plasmon can be many eV wide, and another zero could have counted. Its energy hasn't been tested against measurement."], "values": {"unscreened_plasma_energy_of_free_electrons_eV": 2.56, "least_unscreened_plasma_energy_over_polarisations_eV": 2.0, "polarisation_of_plasmon_and_onset": "in the direction in which the crystal conducts best", "lowest_plasmon_eV": 11.85, "interband_onset_eV": null, "reflectance_percent": {"450 nm": 50, "550 nm": 56, "633 nm": 56, "650 nm": 56}, "permittivity_at_633_nm": {"ε1": -4.9, "ε2": 16}, "interband_ε2": {"0.5 eV": 59, "0.75 eV": 30, "1 eV": 16, "1.25 eV": 20, "1.5 eV": 22, "2 eV": 15, "3 eV": 5.9, "5 eV": 5.6}, "plasmonic_quality_−ε1/ε2_at_633_nm": 0.31, "colour_CIELAB": {"L*": 79, "a*": -3, "b*": 5, "C*": 6}, "sunlight_absorbed_by_an_opaque_piece_percent": 45, "daylight_through_a_10_nm_film_percent": 33, "width_of_hyperbolic_range_eV": 0.0, "absorption_of_a_small_sphere_in_water_um2_per_um3": {"400 to 700 nm": 27, "700 to 1350 nm": 7.1}, "mean_interband_ε2_from_800_to_2500_nm": 26}, "structure": {"cell": {"a": 10.818, "b": 4.682, "c": 10.561, "beta": 113.33}, "sites": [["Ca", "2a", 0, 0, 0], ["Ca", "4i", 0.1061, 0, 0.398], ["Ca", "4i", 0.246, 0, 0.8268], ["Ga", "4i", 0.3954, 0, 0.3832], ["Ga", "4i", 0.4464, 0, 0.1702]], "relaxed_in": "r²SCAN", "starting_structure": "a calculated one from the Alexandria database"}, "ground_state": {"method": "r²SCAN", "program": "dft", "energy_above_hull_meV_per_atom": 33, "magnetic_order": "none"}, "notes_on_the_results": {"notes": ["The free electrons' plasma energy is 2.56 eV (3.2 along b, 2.3 nearly perpendicular to the ab plane and 2.0 at 5° from a). The plasmon is given for light polarised in the direction in which the crystal conducts best. That polarisation's ε₁ first rises through zero at 1.30 eV, but with an ε₂ of 12 that is too damped to count as a plasmon. The lowest zero that is sharp, or has little loss, is the plasmon at 11.85 eV.", "Up to 8 eV, the mean ε₂ of the transitions between bands has a local peak of 22 at 1.5 eV. For light polarised in the direction in which the crystal conducts best, the ε₂ of the transitions between bands is already over 1 at 0.3 eV, the lowest energy that is looked at, so no onset is given. A clear window, in which it stays under 1 just above the plasmon, is looked for only where the plasmon lies under 5 eV.", "At 633 nm, by axis, ε is −13 + 17i at 5° from c, −1.4 + 20i nearly perpendicular to the bc plane and −0.41 + 9.8i along b. Depending on the polarisation, the reflectance runs from 43 to 65%, a contrast of 22 points.", "Between 0.5 and 5 eV, a small sphere of it in water absorbs with its most prominent peak at 3.45 eV, where its cross-section for each volume is 63 μm² per μm³ and ε is −2.4 + 3.5i for the polarisation that absorbs most. By 5 eV that cross-section has risen further, to 77. The sphere's plasmon needs ε₁ near −3.5 and a small ε₂.", "From 3.09 eV to 5.15 eV, ε₁ is negative for one polarisation and positive for another, and that is the widest of several such stretches. But to count as hyperbolic it has to be larger in size than ε₂ in both, and no such range is 0.05 eV wide. Within that stretch it comes nearest at 3.81 eV, where ε is −1.4 + 5.4i at 44° from c and 1.4 + 5.5i along b."]}, "run_times": {"this_property": ["r²SCAN single point with independent-particle optics (9 atoms, 240 k-points, 120-point k-mesh for the optics, 146 bands, k·p interpolation between the k-points): 2.0 min on 4 vCPUs (AMD EPYC)."]}}